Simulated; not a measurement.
{"material": "amorphous Si₀.₉B₀.₁O₁.₉₅ on 3C-SiC", "family": "amorphous insulators on silicon, germanium and other cubic channels", "design": {"channel": "3C-SiC", "host": "Si", "guest": "B", "share": 0.1, "nitrogen": 0}, "what": "one cell of amorphous Si₀.₉B₀.₁O₁.₉₅", "formula": "B4O78Si36", "method": "Quenched from the melt with the learned potential PET-MAD, which also gave the vibrations, and relaxed with its cell in r²SCAN (our DFT code). The gap with vibrations is from one snapshot, so its difference from the gap at rest is noisy. A gap is at Γ. It passes over one filled level for every 20 anions, and up to as many empty ones that are spread over fewer than ten atoms. The optical permittivity is from r²SCAN in VASP.", "check_against_measurements": {"summary": "This method failed its check, against internal photoemission from one group on 12 channels and photoemission from seven groups on silicon. Between channels, a change in the insulator's conduction edge over the channel's valence edge was 0.68 eV off (root mean square), where 0.5 was allowed and predicting no change gives 0.70. A change of insulator was 0.69 eV off for electrons, against 0.64, and 0.87 for holes, against 0.92. Without silica, both were about twice as far off as predicting no change. Against internal photoemission, the conduction edges of insulators other than silica lay 0.5 eV too low on silicon, on average, and 0.5 eV too high on germanium. Barriers for holes were 0.7 eV too high on average, and Al₂O₃'s and HfO₂'s on silicon 0.9 to 2.3 eV too high. Nine of the alloy channels weren't compared, SiGe among them. The channel's gap, which the barrier for electrons subtracts, is unchecked, as are the density, the permittivity and the bonds.", "properties": {}}, "caveats": ["By our own rule, a cell is partly crystallised if its cations' strongest Bragg peak is over half a perfect crystal's. Glassy ones have 0.15 to 0.4 of it, and some lie between.", "The hybrid's gaps of these glasses can miss those of real films by about 2 eV either way. Silica's is 9.9 eV against a measured 8.9 (Afanas'ev and Stesmans, 2000)."], "quench_ps": 13.8, "partly_crystallised": false, "density_g_cm3": 2.231, "optical_permittivity_zz": 2.153, "gap_ev": {"r2scan": 6.315, "hse06": 7.45, "dielectric_dependent_pbe0": 10.461, "dielectric_dependent_pbe0_with_vibrations": 10.201}, "cations": {"B": {"anions_around": 3.0, "median_bond_angstrom": 1.37}, "Si": {"anions_around": 4.0, "median_bond_angstrom": 1.62}}, "largest_force_left_ev_angstrom": 0.036, "structure_from_learned_potential": {"lattice_angstrom": [[11.823, 0.0, 0.0], [0.0, 11.823, 0.0], [0.0, 0.0, 11.823]], "sites_fractional": [["O", 0.4211, 0.8607, 0.2425], ["O", 0.0494, 0.5373, 0.3496], ["O", 0.8458, 0.501, 0.2234], ["O", 0.4914, 0.6912, 0.67], ["Si", 0.3835, 0.9343, 0.6961], ["Si", 0.154, 0.9138, 0.4295], ["Si", 0.94, 0.4597, 0.3162], ["Si", 0.6107, 0.5248, 0.9827], ["O", 0.3671, 0.3838, 0.1856], ["O", 0.1941, 0.0256, 0.8017], ["O", 0.9815, 0.3329, 0.002], ["Si", 0.595, 0.146, 0.7194], ["O", 0.3949, 0.1734, 0.4655], ["O", 0.7612, 0.6506, 0.7192], ["Si", 0.7888, 0.3422, 0.4784], ["Si", 0.8763, 0.2557, 0.9565], ["Si", 0.5371, 0.7782, 0.5735], ["O", 0.2806, 0.6006, 0.0169], ["O", 0.3409, 0.0549, 0.6421], ["Si", 0.2352, 0.1508, 0.8473], ["O", 0.2022, 0.0373, 0.4652], ["Si", 0.1524, 0.6174, 0.063], ["O", 0.3559, 0.1565, 0.917], ["Si", 0.4449, 0.5649, 0.647], ["O", 0.2023, 0.3297, 0.0668], ["O", 0.3077, 0.5697, 0.6405], ["Si", 0.1632, 0.8659, 0.0393], ["O", 0.7215, 0.5432, 0.9063], ["O", 0.3984, 0.7804, 0.0648], ["O", 0.0125, 0.1332, 0.3401], ["O", 0.87, 0.2909, 0.8251], ["O", 0.7748, 0.8713, 0.7528], ["O", 0.5928, 0.0585, 0.8232], ["Si", 0.0685, 0.2298, 0.2645], ["O", 0.2066, 0.2297, 0.5641], ["O", 0.0493, 0.9236, 0.3385], ["O", 0.1409, 0.5499, 0.8037], ["O", 0.6539, 0.3736, 0.4826], ["O", 0.0539, 0.5809, 0.9772], ["Si", 0.0928, 0.2583, 0.029], ["Si", 0.6699, 0.2445, 0.1222], ["Si", 0.5738, 0.4725, 0.4298], ["O", 0.5486, 0.2149, 0.0635], ["Si", 0.1807, 0.8874, 0.7908], ["O", 0.6552, 0.5386, 0.1105], ["O", 0.4176, 0.5962, 0.1934], ["O", 0.8437, 0.3249, 0.6022], ["O", 0.6748, 0.7835, 0.5666], ["Si", 0.4023, 0.6441, 0.0638], ["O", 0.5206, 0.2553, 0.76], ["Si", 0.176, 0.5413, 0.6708], ["Si", 0.561, 0.3816, 0.7952], ["Si", 0.4355, 0.1406, 0.0317], ["O", 0.8334, 0.936, 0.9726], ["O", 0.9937, 0.3423, 0.2721], ["O", 0.236, 0.2562, 0.758], ["O", 0.9191, 0.9993, 0.171], ["O", 0.8661, 0.4426, 0.429], ["Si", 0.2814, 0.2815, 0.1695], ["B", 0.361, 0.8558, 0.144], ["O", 0.4598, 0.4416, 0.3626], ["Si", 0.8131, 0.6185, 0.842], ["O", 0.0637, 0.179, 0.1372], ["Si", 0.7636, 0.8546, 0.8903], ["O", 0.4218, 0.9311, 0.8276], ["O", 0.4756, 0.7644, 0.4489], ["O", 0.0646, 0.8283, 0.7447], ["O", 0.6682, 0.3508, 0.2102], ["O", 0.2533, 0.5225, 0.3327], ["Si", 0.9522, 0.0149, 0.3023], ["O", 0.1294, 0.1791, 0.9271], ["O", 0.2667, 0.844, 0.3919], ["O", 0.7266, 0.1762, 0.7075], ["Si", 0.403, 0.8596, 0.3776], ["Si", 0.5075, 0.093, 0.4695], ["O", 0.9042, 0.7681, 0.5994], ["O", 0.4761, 0.4741, 0.743], ["B", 0.0439, 0.5638, 0.8646], ["O", 0.0942, 0.6374, 0.6126], ["O", 0.9367, 0.5627, 0.8187], ["O", 0.6874, 0.3933, 0.7425], ["O", 0.4916, 0.8955, 0.6252], ["O", 0.1281, 0.7478, 0.0993], ["Si", 0.9332, 0.0041, 0.0357], ["Si", 0.7794, 0.7713, 0.6564], ["Si", 0.0401, 0.7649, 0.6225], ["B", 0.1474, 0.5355, 0.287], ["Si", 0.7385, 0.1262, 0.3369], ["Si", 0.5334, 0.9621, 0.8996], ["O", 0.721, 0.143, 0.2005], ["O", 0.275, 0.8505, 0.6964], ["O", 0.1614, 0.4077, 0.6387], ["O", 0.3485, 0.1666, 0.1352], ["Si", 0.2851, 0.1223, 0.5335], ["O", 0.4874, 0.0132, 0.0194], ["O", 0.4527, 0.976, 0.426], ["Si", 0.7087, 0.4826, 0.2214], ["O", 0.6541, 0.5358, 0.3366], ["O", 0.7985, 0.2327, 0.3983], ["O", 0.0584, 0.9505, 0.0164], ["O", 0.758, 0.2764, 0.0212], ["O", 0.2028, 0.2588, 0.2815], ["B", 0.201, 0.2998, 0.6557], ["O", 0.558, 0.1021, 0.5964], ["O", 0.6117, 0.1156, 0.3858], ["O", 0.8253, 0.0202, 0.3597], ["O", 0.8195, 0.7325, 0.9175], ["Si", 0.7839, 0.2986, 0.7208], ["O", 0.6285, 0.8656, 0.9203], ["O", 0.5034, 0.6102, 0.9785], ["Si", 0.3735, 0.4904, 0.2699], ["O", 0.0979, 0.8454, 0.5309], ["O", 0.5214, 0.5382, 0.5362], ["O", 0.208, 0.8348, 0.9135], ["O", 0.9147, 0.1265, 0.9773], ["O", 0.2637, 0.917, 0.1213], ["O", 0.1348, 0.54, 0.173], ["O", 0.5629, 0.4055, 0.9311]]}, "structure_after_r2scan": {"lattice_angstrom": [[11.458, 0.396, -0.284], [0.396, 12.41, -0.078], [-0.284, -0.078, 12.07]], "sites_fractional": [["O", 0.4341, 0.8498, 0.2515], ["O", 0.0477, 0.5207, 0.3427], ["O", 0.8396, 0.4797, 0.233], ["O", 0.4917, 0.6946, 0.6671], ["Si", 0.3853, 0.949, 0.7004], ["Si", 0.1498, 0.9196, 0.4446], ["Si", 0.9432, 0.4413, 0.3225], ["Si", 0.6125, 0.5225, 0.9712], ["O", 0.3787, 0.3464, 0.2009], ["O", 0.1739, 0.0412, 0.7979], ["O", 0.9617, 0.3228, 0.0167], ["Si", 0.5971, 0.1514, 0.7125], ["O", 0.3733, 0.1481, 0.4625], ["O", 0.7711, 0.6583, 0.7135], ["Si", 0.8001, 0.3391, 0.4839], ["Si", 0.8653, 0.2447, 0.9614], ["Si", 0.5328, 0.782, 0.5797], ["O", 0.2699, 0.5942, 0.0282], ["O", 0.3406, 0.0697, 0.6565], ["Si", 0.2175, 0.1585, 0.8446], ["O", 0.1776, 0.0363, 0.5012], ["Si", 0.14, 0.634, 0.0631], ["O", 0.3477, 0.1588, 0.9083], ["Si", 0.4505, 0.5737, 0.6402], ["O", 0.1903, 0.3253, 0.0905], ["O", 0.309, 0.5728, 0.646], ["Si", 0.1742, 0.8736, 0.029], ["O", 0.708, 0.5594, 0.8891], ["O", 0.404, 0.7472, 0.0922], ["O", 0.0114, 0.1288, 0.3347], ["O", 0.8747, 0.2668, 0.8306], ["O", 0.7871, 0.8661, 0.7549], ["O", 0.5966, 0.07, 0.8155], ["Si", 0.0725, 0.2156, 0.2657], ["O", 0.2011, 0.2382, 0.5676], ["O", 0.0382, 0.9287, 0.3553], ["O", 0.1447, 0.5456, 0.8098], ["O", 0.6674, 0.3924, 0.4928], ["O", 0.0491, 0.5795, 0.9783], ["Si", 0.0853, 0.2562, 0.0407], ["Si", 0.6537, 0.2532, 0.1162], ["Si", 0.5758, 0.4784, 0.4293], ["O", 0.5302, 0.2288, 0.0524], ["Si", 0.1771, 0.9083, 0.7856], ["O", 0.6677, 0.5332, 0.0965], ["O", 0.428, 0.5505, 0.185], ["O", 0.8593, 0.3048, 0.6045], ["O", 0.6729, 0.7878, 0.5709], ["Si", 0.4001, 0.6199, 0.0714], ["O", 0.5268, 0.2654, 0.7484], ["Si", 0.1787, 0.5428, 0.6794], ["Si", 0.5733, 0.3834, 0.7838], ["Si", 0.4308, 0.144, 0.0226], ["O", 0.8628, 0.9221, 0.9679], ["O", 0.0012, 0.3296, 0.2759], ["O", 0.2074, 0.2605, 0.7603], ["O", 0.919, 0.9976, 0.1713], ["O", 0.8854, 0.425, 0.4393], ["Si", 0.2829, 0.261, 0.1795], ["B", 0.3713, 0.8342, 0.1553], ["O", 0.4625, 0.4296, 0.3701], ["Si", 0.8115, 0.6198, 0.8376], ["O", 0.0645, 0.1719, 0.1385], ["Si", 0.7813, 0.8515, 0.889], ["O", 0.4309, 0.944, 0.8282], ["O", 0.4693, 0.7694, 0.457], ["O", 0.0656, 0.8443, 0.7361], ["O", 0.6478, 0.3591, 0.197], ["O", 0.2495, 0.4984, 0.3067], ["Si", 0.9452, 0.0198, 0.3021], ["O", 0.1213, 0.1904, 0.933], ["O", 0.2721, 0.8788, 0.3915], ["O", 0.7318, 0.1729, 0.697], ["Si", 0.4129, 0.8686, 0.3808], ["Si", 0.505, 0.09, 0.4672], ["O", 0.9067, 0.7749, 0.5937], ["O", 0.4958, 0.4817, 0.7274], ["B", 0.0446, 0.5572, 0.8677], ["O", 0.0935, 0.6434, 0.6281], ["O", 0.934, 0.549, 0.8204], ["O", 0.7036, 0.3838, 0.7384], ["O", 0.4876, 0.8984, 0.6278], ["O", 0.1196, 0.7636, 0.0638], ["Si", 0.9393, 0.0044, 0.0401], ["Si", 0.7857, 0.7738, 0.6567], ["Si", 0.0468, 0.7705, 0.622], ["B", 0.1387, 0.5387, 0.2775], ["Si", 0.7252, 0.1423, 0.3355], ["Si", 0.5478, 0.9795, 0.8937], ["O", 0.7032, 0.1587, 0.2018], ["O", 0.2742, 0.8763, 0.6951], ["O", 0.1677, 0.4162, 0.6408], ["O", 0.3435, 0.1526, 0.1249], ["Si", 0.2707, 0.1226, 0.5454], ["O", 0.505, 0.0287, 0.0113], ["O", 0.4849, 0.9702, 0.421], ["Si", 0.699, 0.4776, 0.2151], ["O", 0.6438, 0.5307, 0.3281], ["O", 0.7906, 0.2406, 0.396], ["O", 0.0759, 0.9717, 0.0243], ["O", 0.7428, 0.2712, 0.0185], ["O", 0.2121, 0.2307, 0.2878], ["B", 0.1916, 0.3068, 0.6575], ["O", 0.5552, 0.1022, 0.5943], ["O", 0.5988, 0.1365, 0.3881], ["O", 0.8158, 0.0358, 0.3535], ["O", 0.8254, 0.7272, 0.9144], ["Si", 0.7963, 0.283, 0.7177], ["O", 0.6455, 0.8822, 0.9174], ["O", 0.4895, 0.5934, 0.9746], ["Si", 0.378, 0.4609, 0.2644], ["O", 0.1128, 0.8287, 0.5272], ["O", 0.5162, 0.5527, 0.5246], ["O", 0.2189, 0.8583, 0.9047], ["O", 0.9, 0.1193, 0.9855], ["O", 0.2782, 0.9019, 0.1197], ["O", 0.1141, 0.5985, 0.1859], ["O", 0.5768, 0.4069, 0.9171]]}, "run_times": ["r²SCAN and HSE06 on the channel's crystal in our DFT code (8 atoms): 9 s on 16 vCPUs (AMD EPYC).", "melt, quench and vibrations of the glass with PET-MAD, 6 runs (118 atoms): 2,269 to 2,342 s each on 4 vCPUs (AMD EPYC).", "r²SCAN relaxation of the glass in our DFT code, 6 runs (118 atoms): 123 to 298 s each on 16 vCPUs (AMD EPYC).", "levels of the glass in our DFT code, once with HSE06 and twice with dielectric-dependent PBE0, 6 runs (118 atoms): 240 to 403 s each on 16 vCPUs (AMD EPYC, Intel Xeon).", "melt and quench of the insulator on the channel with PET-MAD, 10 runs (253 atoms): 647 to 1,498 s each on 16 vCPUs (AMD EPYC, Intel Xeon).", "r²SCAN relaxation of the stack in our DFT code, 10 runs (253 atoms): 77 to 260 s each on 16 vCPUs (AMD EPYC, Intel Xeon)."]}